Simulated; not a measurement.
{"formula": "MgV2O6", "space_group": "C2/m", "property": "relaxed structure and ground state", "method": {"name": "r²SCAN", "program": "dft", "in_general": "The crystal is relaxed with density functional theory in a plane-wave PAW code, using r²SCAN, a meta-GGA functional, with spin. DFT starts from a learned potential's guess (PET-MAD or PET-OMat) where that lies near the starting structure, and from the starting structure too where the guess goes far. A few collinear magnetic orders are tried wherever a moment survives, and the relaxation keeps the starting symmetry unless such an order lowers it. All this is at 0 K, for perfectly ordered crystals, without zero-point energy, spin–orbit coupling, a Hubbard U or long-range dispersion forces."}, "caution": "Some of these results are doubtful; see the notes after them.", "values": {"volume_Å3_per_atom": 11.24, "density_g_per_cm3": 3.65, "formation_energy_eV_per_atom": -2.663, "cohesive_energy_eV_per_atom": 5.78, "band_gap_eV": 3.0, "least_direct_gap_eV": 3.01, "magnetic_order": "none"}, "structure": {"cell": {"a": 9.327, "b": 3.439, "c": 6.784, "beta": 111.58}, "sites": [["Mg", "2a", 0, 0, 0], ["V", "4i", 0.1952, 0, 0.6596], ["O", "4i", 0.0416, 0, 0.7267], ["O", "4i", 0.3085, 0, 0.4364], ["O", "4i", 0.3488, 0, 0.8853]], "relaxed_in": "r²SCAN", "starting_structure": "a measured one from the Crystallography Open Database", "before_relaxation": {"space_group": "C2/m", "cell": {"a": 9.279, "b": 3.502, "c": 6.731, "beta": 111.77}, "sites": [["Mg", "2a", 0, 0, 0], ["V", "4i", 0.1949, 0, 0.6564], ["O", "4i", 0.0393, 0, 0.7236], ["O", "4i", 0.307, 0, 0.4348], ["O", "4i", 0.3483, 0, 0.8867]]}}, "measured": ["Measured at an unlisted temperature: a = 9.279 Å, b = 3.502 Å, c = 6.731 Å and β = 111.77° (Ng and Calvo, Canadian Journal of Chemistry 50, 3619, 1972; COD 1522587). The relaxed volume is 0.4% smaller. In the measured cell, the relaxed fractional coordinates put every atom within 0.03 Å of its measured place."], "notes_on_the_results": {"notes": ["Relaxed MgV₂O₆: space group C2/m, 9 atoms in the primitive cell, 11.24 Å³ per atom, 3.65 g/cm³", "Neighbours: Mg has 6 O (2 at 2.03 and 4 at 2.18 Å) [MgO₆ octahedron, angles 76 to 104°]. V has 5 O (4 at 1.65 to 1.83 and 1 at 2.14 Å) [distorted VO₅ square pyramid; 1 more O at 2.74 Å]. O1 has 1 V at 1.65 Å and 1 Mg at 2.03 Å. O2 has 3 V (2 at 1.83 and 1 at 2.14 Å, the nearest two 139° apart). O3 has 1 V at 1.67 Å and 2 Mg at 2.18 Å. The shortest V–V distance is 3.21 Å, Mg–V 3.40 Å and Mg–Mg 3.44 Å.", "DFT ends in this structure from the starting structure. From a learned potential's guess it ends in another form, which isn't clearly lower.", "Formation energy: −2.663 eV per atom, from hcp Mg (space group P6_3/mmc), bcc V (space group Im-3m) and O₂ molecules.", "Cohesive energy: 5.78 eV per atom, from free atoms. The elements' own are Mg 1.71, V 4.67, O 2.84. The calculated values leave out spin–orbit coupling, which hardly changes the cohesive energy of this crystal. That estimate has only the changes in the elements' own cohesive energies.", "Magnetism: no moments survive from a start with parallel spins.", "Band gap (r²SCAN): 3.00 eV, indirect, from a point near k = (0.47, 0.36, 0.34) to a point near k = (0.57, 0.4, −0.59). At their nearest, the two edges' k-points lie 0.14 Å⁻¹ apart. The least direct gap is 3.01 eV, at a point near k = (0.51, 0.4, −0.58). Here k is in the reciprocal axes of the conventional cell."]}, "run_times": {"this_calculation": ["r²SCAN single point, 4 runs (9 atoms): from 8 s (80 k-points, spin-polarised) to 9 s (450 k-points) on 4 vCPUs (AMD EPYC), summing to 35 s.", "r²SCAN relaxation, 3 runs (9 atoms): from 6 s (72 k-points, 6 steps) to 10 s (108 k-points, 6 steps) on 4 vCPUs (AMD EPYC), summing to 24 s.", "r²SCAN single point with band energies, 4 runs (9 atoms, 108 k-points): from 6 s (bands at 90 k-points) to 12 s (bands at 180 k-points) on 4 vCPUs (AMD EPYC), summing to 31 s.", "Together these used 6.0 vCPU-minutes."]}}